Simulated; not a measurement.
{"formula": "BaSr3Ag4", "space_group": "Im-3m", "property": "optical response and colour of a metal", "method": {"name": "r²SCAN", "program": "dft", "known_error": "In our tests on 21 metals, its reflectance near 633 nm missed the measured one by 4 percentage points in the median, but by 19 to 28 in copper, TiN and AuAl₂, and in an earlier test by 38 in VN."}, "notes": ["The spectrum is that of independent particles, without local fields or spin–orbit coupling. The free electrons' damping isn't calculated, but taken as 0.1 eV. The transitions between bands are smeared by 0.1 eV, and their lifetimes, which would smooth peaks and dips, are left out.", "A reflectance is a flat surface's at normal incidence, and the colour is that of its mirror reflection in daylight. They and ε are means over polarisations. The film is free-standing and has that mean ε, and the sunlight is AM1.5G. The sphere is far smaller than the wavelength, and a value for a range is a mean over photon energy. The dip is the lowest clear local minimum from 390 to 750 nm, and its place is only rough.", "r²SCAN puts the filled d bands of Ag too high, so any transitions from them begin too low, in a true metal by some tenths of an eV.", "The lowest plasmon is taken as the first energy at which ε₁ rises through zero with an ε₂ under 2, or under 5 if that zero is sharp. The strongest peak of energy loss can lie far higher."], "caution": "The crystal's structure or ground state is in some doubt; see the notes after the results.", "structure": {"cell": {"a": 7.882}, "sites": [["Ba", "2a", 0, 0, 0], ["Sr", "6b", 0, 0.5, 0.5], ["Ag", "8c", 0.25, 0.25, 0.25]], "relaxed_in": "r²SCAN", "starting_structure": "a calculated one from the Alexandria database"}, "values": {"unscreened_plasma_energy_of_free_electrons_eV": 4.8, "lowest_plasmon_eV": 7.03, "interband_onset_eV": null, "reflectance_percent": {"450 nm": 51, "550 nm": 38, "633 nm": 33, "650 nm": 33}, "permittivity_at_633_nm": {"ε1": 2.0, "ε2": 7.6}, "dip_in_reflectance": {"wavelength_nm": 720, "reflectance_percent": 30}, "interband_ε2": {"0.5 eV": 34, "0.75 eV": 7.3, "1 eV": 4.4, "1.25 eV": 2.7, "1.5 eV": 2.5, "2 eV": 7.7, "3 eV": 6.7, "5 eV": 3.4}, "colour_CIELAB": {"L*": 68, "a*": 0, "b*": -14, "C*": 14}, "sunlight_absorbed_by_an_opaque_piece_percent": 42, "daylight_through_a_10_nm_film_percent": 42, "absorption_of_a_small_sphere_in_water_um2_per_um3": {"400 to 700 nm": 26, "700 to 1350 nm": 18}, "mean_interband_ε2_from_800_to_2500_nm": 7.1}, "ground_state": {"method": "r²SCAN", "program": "dft", "energy_above_hull_meV_per_atom": 60, "magnetic_order": "none"}, "notes_on_the_results": {"notes": ["The mean ε₁ first rises through zero at 1.68 eV, but with an ε₂ of 4.8 that is too damped to count as a plasmon. With such a loss a zero counts only if its width is under a fifth of its energy, and this one's width is 0.65 eV. The lowest zero that is sharp, or has little loss, is the plasmon at 7.03 eV.", "Up to 8 eV, the mean ε₂ of the transitions between bands has local peaks of 12 at 2.5 eV and 3.6 at 5.1 eV. It is already over 1 at 0.3 eV, the lowest energy that is looked at, so no onset is given. A clear window, in which it stays under 1 just above the plasmon, is looked for only where the plasmon lies under 5 eV.", "Between 0.5 and 5 eV, a small sphere of it in water absorbs with its most prominent peak at 3.68 eV, where its cross-section for each volume is 108 μm² per μm³ and ε is −2.3 + 3.2i. The sphere's plasmon needs ε₁ near −3.5 and a small ε₂.", "The remaining notes are on the crystal's structure and ground state.", "Another structure of this formula, one built by analogy with a form of Sr₃CaAg₄, in space group Pm, lies 56 meV per atom below the crystal."]}, "run_times": {"this_property": ["r²SCAN single point with independent-particle optics (8 atoms, 7×7×7 k-mesh, 148 bands, k·p interpolation between the k-points): 97 s on 4 vCPUs (Intel Xeon)."]}}